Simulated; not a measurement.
{"formula": "Cu6MnTaS8", "space_group": "P-4m2", "property": "effective masses", "method": {"name": "r²SCAN without spin–orbit coupling or phonons, as the bare bands' conductivity masses, averaged over each edge's carriers at 300 K", "program": "The DFT code and BoltzTraP2 26.3.1"}, "notes": ["A carrier's mass is the harmonic mean over directions.", "The distance to the next band is the least at one k-point, among the states within 0.1 eV of the edge.", "Spin–orbit coupling on its heavy atoms can change the masses markedly.", "Spin–orbit coupling splits a degenerate valence top, and can make the holes' density-of-states mass lighter.", "The moments are held in their order, which a real crystal may have lost at 300 K. Another order, even of nearly the same energy, can halve or double a heavy mass.", "The calculated cell is nearly 16 copies of a smaller one. That folds the bands, so the next band can be the same one, brought from another wavevector.", "The remaining notes are on the crystal's structure and ground state.", "r²SCAN can choose the wrong magnetic order, or give one to a crystal that really has none."], "caution": "Some of these results are doubtful; see the notes after them.", "values": {"electron_mass_mₑ": 11, "electron_masses_by_direction_mₑ": {"in the ab plane": 26, "along c": 4.8}, "electron_density_of_states_mass_mₑ": 12, "effective_density_of_conduction_states_at_300_K_per_cm3": 1e+21, "distance_to_the_next_conduction_band_of_its_spin_eV": 0.0, "hole_mass_mₑ": 1.6, "hole_masses_by_direction_mₑ": {"in the ab plane": 2.1, "along c": 1.1}, "hole_density_of_states_mass_mₑ": 4.1, "effective_density_of_valence_states_at_300_K_per_cm3": 2.1e+20, "distance_to_the_next_valence_band_of_its_spin_eV": 0.0}, "structure": {"cell": {"a": 7.698, "c": 5.453}, "sites": [["Cu", "1a", 0, 0, 0], ["Cu", "1b", 0.5, 0.5, 0], ["Cu", "4i", 0.253, 0.253, 0.5], ["Mn", "1c", 0.5, 0.5, 0.5], ["Ta", "1d", 0, 0, 0.5], ["S", "4j", 0.245, 0, 0.2563], ["S", "4k", 0.27, 0.5, 0.268]], "relaxed_in": "r²SCAN", "starting_structure": "a calculated one, made by putting other elements into a structure from the Materials Project or the Crystallography Open Database and relaxing it with the learned potential PET-OMat"}, "ground_state": {"method": "r²SCAN", "program": "dft", "energy_above_hull_meV_per_atom": 19, "magnetic_order": "antiferromagnetic"}, "notes_on_the_results": {"notes": ["Two bands of one spin meet at the valence top, to within 5 meV.", "The remaining notes are on the crystal's structure and ground state.", "Without a U, the gap in r²SCAN of a compound with moments on an open d shell can be several times too narrow."], "on_the_method": {"known_error": "We have no test on magnets or on bands as narrow as its electrons', whose masses depend strongly on the functional, and whose real carriers often hop as small polarons."}}, "run_times": {"this_property": ["r²SCAN single point with band energies, 10 runs (32 atoms, 64 k-points, spin-polarised): from 38 s (bands at 1 k-point) to 4.9 min (bands at 160 k-points) on 16 vCPUs (AMD EPYC), summing to 33 min.", "BoltzTraP2, band interpolation and Boltzmann transport (32 atoms, 22 bands, 425 irreducible k-points): 7 s on 4 vCPUs (Intel Xeon).", "Together these used 8.8 vCPU-hours."]}}